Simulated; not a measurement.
{"formula": "CdSnGeO5", "space_group": "C2/c", "property": "relaxed structure and formation energy", "method": {"name": "r²SCAN", "program": "dft", "known_error": "On oxides and halides in our tests, it missed measured formation enthalpies by 0.07 eV per atom and volumes by 1% on average. Its competing phases and elements may have used any of our builds. Put on one zero, their energies agreed within 0.13 meV per atom in nine of ten, but about one magnetic run in fifty ended in another state."}, "notes": ["A learned potential took the relaxation's first steps, and DFT finished it. No distortion of lower symmetry was looked for, except any that an order of spins or orbitals brings, so the crystal may be unstable against one.", "The values with spin–orbit coupling rest on a further run, with no atom moved. All the others leave it out.", "The hull is built from a list of measured and predicted phases of these elements, in the same method. Most of those were relaxed by a learned potential and then loosely by DFT, which in a few left the potential's cell as it was.", "A label such as O1 counts that element's sites, in the structure's order.", "The formation energy is relative to hcp Cd, grey Sn, diamond Ge and O₂ molecules.", "Our list of phases has no other structure of this formula, so none was compared.", "The gap of an oxide of Zn, Cd, In or tetravalent Sn in r²SCAN is often half the real one."], "values": {"formation_energy_eV_per_atom": -1.725, "energy_above_hull_meV_per_atom": 4, "cohesive_energy_eV_per_atom": 4.53, "band_gap_eV": 2.37, "gap_is_direct": false, "least_direct_gap_eV": 2.38, "density_g_per_cm3": 6.25, "volume_Å3_per_atom": 12.74, "magnetic_order": "none", "formation_energy_with_spin_orbit_eV_per_atom": -1.721, "band_gap_with_spin_orbit_eV": 2.37, "least_direct_gap_with_spin_orbit_eV": 2.39, "dimensions_of_bonding": 3, "is_polar": false, "nearest_neighbours_Å": {"Ge–O": 1.75, "Sn–O": 2.0, "Cd–O": 2.18}, "neighbours": {"Cd": "7 O (5 at 2.18 to 2.43 and 2 at 2.75 Å) [2 more O at 3.29 Å]", "Sn": "6 O (2 at 2.00, 2 at 2.07 and 2 at 2.09 Å) [SnO₆ octahedron, angles 84 to 96°]", "Ge": "4 O at 1.75 Å [GeO₄ tetrahedron, angles 100 to 115°]", "O1": "2 Sn at 2.00 Å and 1 Cd at 2.18 Å", "O2": "1 Ge at 1.75 Å, 1 Sn at 2.09 Å (Ge–O–Sn 125°) and 2 Cd at 2.43 and 2.75 Å", "O3": "1 Ge at 1.75 Å, 1 Sn at 2.07 Å (Ge–O–Sn 133°) and 1 Cd at 2.38 Å"}, "shortest_distances_of_other_pairs_Å": {"Cd–Ge": 3.09, "Sn–Ge": 3.41, "Cd–Sn": 3.48, "Sn–Sn": 3.67}, "lowest_mixture_of_other_formulas": [{"formula": "Cd2Ge3O8", "space_group": "C2/m", "share_of_atoms": 0.406, "formation_energy_eV_per_atom": -1.687, "structure_is_from": "Alexandria"}, {"formula": "SnO2", "space_group": "P4_2/mnm", "share_of_atoms": 0.375, "formation_energy_eV_per_atom": -1.869, "structure_is_from": "the Materials Project"}, {"formula": "Cd2GeO4", "space_group": "Pnma", "share_of_atoms": 0.219, "formation_energy_eV_per_atom": -1.568, "structure_is_from": "the Materials Project"}], "energy_above_that_mixture_meV_per_atom": 4}, "structure": {"cell": {"a": 6.799, "b": 8.938, "c": 7.343, "beta": 114}, "sites": [["Cd", "4e", 0, 0.3319, 0.25], ["Sn", "4a", 0, 0, 0], ["Ge", "4e", 0, 0.6781, 0.25], ["O", "4e", 0, 0.0883, 0.25], ["O", "8f", 0.1142, 0.2096, 0.6226], ["O", "8f", 0.1783, 0.4483, 0.9204]], "relaxed_in": "r²SCAN", "before_relaxation": {"source": "a calculated one from the Alexandria database", "space_group": "C2/c", "cell": {"a": 6.988, "b": 9.028, "c": 7.483, "beta": 114.66}, "sites": [["Cd", "4e", 0, 0.3303, 0.25], ["Sn", "4a", 0, 0, 0], ["Ge", "4e", 0, 0.6766, 0.25], ["O", "4e", 0, 0.0875, 0.25], ["O", "8f", 0.1075, 0.2124, 0.6186], ["O", "8f", 0.1796, 0.452, 0.9154]]}}, "notes_on_the_results": {"notes": ["Through its 7 O, Cd shares edges with 2 Cd, 4 Sn and 1 Ge, and corners with 4 Ge. Through its 6 O, Sn shares edges with 4 Cd, and corners with 2 Sn (Sn–O–Sn 133°) and 4 Ge. Through its 4 O, Ge shares an edge with 1 Cd, and corners with 4 Cd and 4 Sn.", "No moments survive from a start with parallel spins.", "The band gap is indirect, from a point near k = (0.52, 0.05, −0.11) to Γ. The least direct gap lies at Γ. Here k is in the reciprocal axes of the conventional cell."]}, "run_times": {"relaxation_and_ground_state": ["The learned potential PET-MAD, first guess at the structure, which DFT may not use (16 atoms): 20 s on 4 vCPUs (AMD EPYC).", "r²SCAN single point, 2 runs (16 atoms): 10 s (48 k-points, spin-polarised) and 11 s (30 k-points) on 4 vCPUs.", "r²SCAN single point (16 atoms, 245 k-points): 11 s on 16 vCPUs (Intel Xeon).", "r²SCAN relaxation (16 atoms, 48 k-points, 4 steps): 7 s on 16 vCPUs (Intel Xeon).", "r²SCAN single point with band energies (16 atoms, 48 k-points, bands at 117 k-points): 7 s on 16 vCPUs (AMD EPYC).", "r²SCAN single point with band energies, 2 runs (16 atoms, 48 k-points): 7 s (bands at 23 k-points) and 7 s (bands at 10 k-points) on 4 vCPUs (AMD EPYC).", "r²SCAN+SOC single point with band energies (16 atoms, 30 k-points, bands at 12 k-points): 7 s on 16 vCPUs (AMD EPYC).", "Together these used 12 vCPU-minutes."]}}